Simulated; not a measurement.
{"formula": "LaPd2Ga5", "space_group": "Immm", "property": "optical response and colour of a metal", "method": {"name": "r²SCAN", "program": "dft", "known_error": "In our tests on 21 metals, its reflectance near 633 nm missed the measured one by 4 percentage points in the median, but by 19 to 28 in copper, TiN and AuAl₂, and in an earlier test by 38 in VN."}, "notes": ["The spectrum is that of independent particles, without local fields or spin–orbit coupling. The free electrons' damping isn't calculated, but taken as 0.1 eV. The transitions between bands are smeared by 0.1 eV, and their lifetimes, which would smooth peaks and dips, are left out.", "A reflectance is a flat surface's at normal incidence, and the colour is that of its mirror reflection in daylight. They and ε are means over polarisations. The film is free-standing and has that mean ε, and the sunlight is AM1.5G. The sphere is far smaller than the wavelength, and a value for a range is a mean over photon energy.", "r²SCAN misplaces the f levels of La, so the transitions from or to them are unreliable.", "The lowest plasmon is taken as the first energy at which ε₁ rises through zero with an ε₂ under 2, or under 5 if that zero is sharp. The strongest peak of energy loss can lie far higher. Over 8 eV ε₁ often grazes zero, so the plasmon can be many eV wide, and another zero could have counted. Its energy hasn't been tested against measurement."], "structure": {"cell": {"a": 4.156, "b": 7.099, "c": 10.016}, "sites": [["La", "2a", 0, 0, 0], ["Pd", "4j", 0.5, 0, 0.2602], ["Ga", "2d", 0.5, 0, 0.5], ["Ga", "8l", 0, 0.1906, 0.3571]], "relaxed_in": "r²SCAN", "starting_structure": "a calculated one from the Alexandria database"}, "values": {"unscreened_plasma_energy_of_free_electrons_eV": 5.11, "least_unscreened_plasma_energy_over_polarisations_eV": 4.36, "polarisation_of_plasmon_and_onset": "along c", "lowest_plasmon_eV": 13.53, "interband_onset_eV": null, "reflectance_percent": {"450 nm": 58, "550 nm": 61, "633 nm": 59, "650 nm": 59}, "permittivity_at_633_nm": {"ε1": -3.2, "ε2": 24}, "interband_ε2": {"0.5 eV": 51, "0.75 eV": 40, "1 eV": 34, "1.25 eV": 34, "1.5 eV": 29, "2 eV": 24, "3 eV": 13, "5 eV": 7.2}, "plasmonic_quality_−ε1/ε2_at_633_nm": 0.13, "colour_CIELAB": {"L*": 82, "a*": -2, "b*": 2, "C*": 3}, "sunlight_absorbed_by_an_opaque_piece_percent": 37, "daylight_through_a_10_nm_film_percent": 19, "width_of_hyperbolic_range_eV": 0.0, "absorption_of_a_small_sphere_in_water_um2_per_um3": {"400 to 700 nm": 15, "700 to 1350 nm": 4.6}, "mean_interband_ε2_from_800_to_2500_nm": 36}, "ground_state": {"method": "r²SCAN", "program": "dft", "energy_above_hull_meV_per_atom": 54, "magnetic_order": "none"}, "notes_on_the_results": {"notes": ["The free electrons' plasma energy is 5.11 eV (5.3 along a, 4.4 along b and 5.6 along c). The plasmon is given for light polarised along c, where the crystal conducts best. With the transitions between bands, the lowest plasmon lies at 13.53 eV, where that polarisation's ε₁ rises through zero and ε₂, with the free electrons' part, is 0.56.", "For light polarised along c, the ε₂ of the transitions between bands is already over 1 at 0.3 eV, the lowest energy that is looked at, so no onset is given. A clear window, in which it stays under 1 just above the plasmon, is looked for only where the plasmon lies under 5 eV.", "At 633 nm, depending on the polarisation, it reflects 60% along a, 57% along b and 62% along c, a contrast of 5 points.", "The absorption of a small sphere of it in water has no strong, clear peak between 0.5 and 5 eV, but rises to 70 μm² per μm³ by 5 eV. The sphere's plasmon needs ε₁ near −3.5 and a small ε₂.", "From 1.24 eV to 1.61 eV, ε₁ is negative for one polarisation and positive for another. But to count as hyperbolic it has to be larger in size than ε₂ in both, and no such range is 0.05 eV wide. Within that stretch it comes nearest at 1.44 eV, where ε is −8.8 + 31i along a, 1.8 + 29i along b and −10 + 34i along c."]}, "run_times": {"this_property": ["r²SCAN single point with independent-particle optics (8 atoms, 432 k-points, 216-point k-mesh for the optics, 123 bands, k·p interpolation between the k-points): 1.9 min on 4 vCPUs (AMD EPYC)."]}}